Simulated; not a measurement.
{"formula": "CsRb3Br4", "space_group": "Cmmm", "property": "band gap under pressure", "method": {"name": "r²SCAN+rVV10, from cells of slightly less and more volume with the shape and atoms relaxed, at 0 K", "program": "dft", "known_error": "In our tests of r²SCAN on nine mostly stiff crystals without moments, the gap's dE/d ln V was on average 1.0 eV from the measured one and its dE/dP 7 meV per GPa, though a soft crystal's error per GPa can be many times that."}, "notes": ["The remaining notes are on the crystal's structure and ground state.", "The gap of a halide in r²SCAN+rVV10 is typically 25 to 35% too narrow, by our tests."], "structure": {"cell": {"a": 9.838, "b": 13.892, "c": 4.904}, "sites": [["Cs", "2a", 0, 0, 0], ["Rb", "2b", 0.5, 0, 0], ["Rb", "4f", 0.25, 0.25, 0.5], ["Br", "4h", 0.2608, 0, 0.5], ["Br", "4i", 0, 0.2553, 0]], "relaxed_in": "r²SCAN+rVV10", "starting_structure": "a calculated one from the Alexandria database"}, "values": {"gap_slope_with_pressure_meV_per_GPa": 165, "gap_slope_with_log_volume_eV": -2.5, "least_direct_gap_slope_with_log_volume_eV": -2.5, "hydrostatic_bulk_modulus_GPa": 15.2}, "ground_state": {"method": "r²SCAN+rVV10", "program": "dft", "energy_above_hull_meV_per_atom": 18, "band_gap_eV": 4.82, "magnetic_order": "none"}, "notes_on_the_results": {"notes": ["With 2% less and more volume (steps of 0.02 in ln V), and the shape and atoms relaxed, the pressure changes by +0.32 and −0.29 GPa, which is a bulk modulus of 15.2 GPa. Each 1% of volume changes a by 0.32%, b by 0.34% and c by 0.34%.", "The r²SCAN+rVV10 gap changes by +51 meV when squeezed and by −50 meV when stretched, so dE/d ln V is −2.50 eV and dE/dP is 165.1 meV per GPa.", "The gap stays direct, so the least direct gap has nearly the same slope."]}, "run_times": {"this_property": ["r²SCAN+rVV10 relaxation in a fixed cell, 6 runs (8 atoms, 120 k-points): from 6 s to 9 s (both of those: 2 steps) on 16 vCPUs, summing to 45 s.", "r²SCAN+rVV10 single point with band energies, 3 runs (8 atoms, 32 k-points, bands at 38 k-points): 8 to 13 s each on 4 vCPUs, summing to 29 s.", "Together these used 14 vCPU-minutes."]}}